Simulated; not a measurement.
{"formula": "Ba5Dy8Zn4O21", "space_group": "I4/m", "property": "Bader charges", "method": {"name": "r²SCAN, with Bader's analysis of the density", "program": "our DFT code", "known_error": "In our tests on ten compounds of lanthanides with 4f in the core, our DFT code's charge on the lanthanide was 0.03 to 0.08 e higher than VASP's, and no other element's differed by more."}, "notes": ["A Bader charge is not an oxidation state: in a salt it's usually smaller, and in an alloy it also counts how the atoms share the space.", "Our own script averages the atoms' charges, and gives any maximum of the density on a bond between two like atoms of a non-metal or metalloid to those atoms.", "The remaining notes are on the crystal's structure and ground state.", "Dy is calculated as trivalent, with its 4f electrons held in the core, so their moment and levels are left out. Its PAW file is pslibrary's, regenerated with an added f projector that was set by agreement with VASP.", "The gap in r²SCAN is usually too narrow, but the 4f levels that are left out, above all Pr's and Tb's, can really lie inside a wide gap, and make the real one narrower still."], "values": {"mean_charges_e": {"Ba": 1.53, "Dy": 2.14, "Zn": 1.23, "O": -1.41}, "mean_basin_volumes_Å3": {"Ba": 23.0, "Dy": 13.0, "Zn": 9.4, "O": 13.4}}, "structure": {"cell": {"a": 13.743, "c": 5.701}, "sites": [["Ba", "2a", 0, 0, 0], ["Ba", "8h", 0.1392, 0.4649, 0], ["Dy", "8h", 0.1676, 0.7527, 0], ["Dy", "8h", 0.3571, 0.5881, 0], ["Zn", "8h", 0.0406, 0.2509, 0], ["O", "2b", 0, 0, 0.5], ["O", "8h", 0.037, 0.6284, 0], ["O", "16i", 0.0476, 0.8221, 0.2491], ["O", "16i", 0.1476, 0.2583, 0.2467]], "relaxed_in": "r²SCAN", "starting_structure": "a measured one from the Crystallography Open Database"}, "ground_state": {"method": "r²SCAN", "program": "our DFT code", "energy_above_hull_meV_per_atom": 0, "magnetic_order_without_4f_moments": "none"}, "run_times": {"this_property": ["Our DFT code, r²SCAN single point with Bader charges (38 atoms, 81 k-points): 20 s on 16 vCPUs (AMD EPYC)."]}}